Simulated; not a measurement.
{"formula": "LiB3O5", "space_group": "Pna2_1", "property": "relaxed structure and ground state", "method": {"name": "B3LYP", "program": "dft", "in_general": "The crystal is relaxed with density functional theory in a plane-wave PAW code, using B3LYP, a hybrid functional that was fitted to molecules, with a fifth of exact exchange, with spin. DFT starts from a learned potential's guess (PET-MAD or PET-OMat) where that lies near the starting structure, and from the starting structure too where the guess goes far. A few collinear magnetic orders are tried wherever a moment survives, and the relaxation keeps the starting symmetry unless such an order lowers it. All this is at 0 K, for perfectly ordered crystals, without zero-point energy, spin–orbit coupling, a Hubbard U or long-range dispersion forces. Here r²SCAN relaxes each crystal first and searches its magnetic orders. B3LYP then relaxes it again on a coarser k-mesh, and its energy is corrected to the usual mesh by the change that r²SCAN shows between the two. In HSE06, where we tested it, that leaves an error of about 2 meV per atom in an insulator, and up to 20 in a metal. Where both functionals give a crystal no moments and a gap of over 0.15 eV, and r²SCAN shows that the coarser mesh displaces its structure, that is corrected in the same way."}, "structure": {"cell": {"a": 8.452, "b": 7.362, "c": 5.253}, "sites": [["Li", "4a", 0.0808, 0.0687, 0], ["B", "4a", 0.01, 0.6659, 0.1271], ["B", "4a", 0.1596, 0.747, 0.7529], ["B", "4a", 0.1922, 0.44, 0.9335], ["O", "4a", 0.0603, 0.7982, 0.9531], ["O", "4a", 0.0831, 0.5038, 0.1284], ["O", "4a", 0.1124, 0.2927, 0.7866], ["O", "4a", 0.1653, 0.8699, 0.5588], ["O", "4a", 0.2401, 0.5875, 0.7556]], "relaxed_in": "B3LYP", "starting_structure": "a measured one from the Crystallography Open Database", "before_relaxation": {"space_group": "Pna2_1", "cell": {"a": 8.444, "b": 7.378, "c": 5.142}, "sites": [["Li", "4a", 0.0872, 0.0667, 0], ["B", "4a", 0.0097, 0.6643, 0.1448], ["B", "4a", 0.1571, 0.7485, 0.7651], ["B", "4a", 0.1943, 0.4432, 0.9481], ["O", "4a", 0.0581, 0.7978, 0.9694], ["O", "4a", 0.0865, 0.5044, 0.152], ["O", "4a", 0.1161, 0.2954, 0.8008], ["O", "4a", 0.1613, 0.8748, 0.5707], ["O", "4a", 0.2388, 0.5903, 0.7646]]}}, "values": {"volume_Å3_per_atom": 9.08, "density_g_per_cm3": 2.43, "formation_energy_eV_per_atom": -2.65, "band_gap_eV": 8.55, "least_direct_gap_eV": 8.55, "magnetic_order": "none"}, "measured": ["Measured at 293 K: a = 8.444 Å, b = 7.378 Å and c = 5.142 Å (Acta Crystallographica B, 1997; COD 2101954). The relaxed volume is 2.0% larger. In the measured cell, the relaxed fractional coordinates put every atom within 0.09 Å of its measured place."], "notes_on_the_results": {"notes": ["Relaxed LiB₃O₅: space group Pna2_1, 36 atoms in the primitive cell, 9.08 Å³ per atom, 2.43 g/cm³", "Neighbours: Li has 4 O (2 at 2.01, 1 at 2.03 and 1 at 2.15 Å) [LiO₄, with angles of 92 to 139°; 2 more O at 2.83 to 2.84 Å]. B1 and B2 have 3 O at 1.34 to 1.40 Å. B3 has 4 O (1 at 1.46, 1 at 1.47 and 2 at 1.49 Å). O1, O3, O4 and O5 have 2 B at 1.36 to 1.49 Å (119 to 127° apart) and 1 Li at 2.01 to 2.15 Å. O2 has 2 B at 1.34 and 1.46 Å (125° apart). The shortest Li–Li distance is 3.13 Å.", "Formation energy: −2.650 eV per atom, from bcc Li (space group Im-3m), α-rhombohedral B (space group R-3m) and O₂ molecules.", "Magnetism: no moments.", "r²SCAN had relaxed the crystal to 8.88 Å³ per atom.", "Band gap (B3LYP): 8.55 eV, direct, at Γ. On this structure r²SCAN's gap is 7.03 eV, and direct."]}, "run_times": {"this_calculation": ["The learned potential PET-MAD, first guess at the structure, which DFT may not use (36 atoms): 16 s on 4 vCPUs (Intel Xeon).", "r²SCAN single point, 3 runs (36 atoms): from 8 s (12 k-points) to 54 s (45 k-points, spin-polarised) on 4 vCPUs, summing to 1.8 min.", "r²SCAN single point (36 atoms, 120 k-points): 8 s on 16 vCPUs (AMD EPYC).", "r²SCAN relaxation (36 atoms, 45 k-points, 6 steps): 23 s on 16 vCPUs (AMD EPYC).", "B3LYP relaxation (36 atoms, 12 k-points, 7 steps): 3.2 min on 16 vCPUs (AMD EPYC).", "r²SCAN single point with band energies, 2 runs (36 atoms, 45 k-points): 9 s (bands at 10 k-points) and 16 s (bands at 64 k-points) on 16 vCPUs (AMD EPYC).", "r²SCAN single point with band energies (36 atoms, 45 k-points, bands at 6 k-points): 16 s on 4 vCPUs (AMD EPYC).", "B3LYP single point with band energies (36 atoms, 16 k-points, bands at 1 k-point): 70 s on 16 vCPUs (Intel Xeon).", "Together these used 95 vCPU-minutes."]}}